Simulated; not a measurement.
{"material": "amorphous SiO₂/largely crystalline HfO₂ with an oxide layer of 50% Tl and 50% Y", "family": "dipole layers between amorphous silica and largely crystalline hafnia", "design": {"dopant": "Y", "codopant": "Tl", "share": 50}, "added_cations_1e14_per_cm2": {"Tl": 3.63, "Y": 3.63}, "method": "Learned potentials made this structure. NEP89 quenched the two films, and PET-MAD relaxed them, and then, with every mass set to 25 u, melted the middle of the stack at 5000 K, held it at 3200 K for 4.5 ps, cooled it to 1400 K in 9 ps and then to 100 K, and relaxed it. r²SCAN at 500 eV (PAW, Γ point, dipole correction) then relaxed it for up to 12 steps, towards 0.12 eV/Å. Atoms tagged 0 stayed where the potentials put them, and those tagged 2 moved as one body. The undoped stacks' and crystalline oxides' values were calculated beforehand in the DFT code, with the same PAW files. A threshold shift is the vacuum step of a blank, which is the same stack with a layer of HfO₂, less this stack's.", "check_against_measurements": "This method missed its check: for six elements, differences between mean shifts were 0.32 V off, where 0.25 was allowed and predicting no change gives 0.44. That supports a large change's direction, and not its size. The other quantities are unchecked. No measured shift was compared for Tl. Measured with Y alone, in other stacks: −0.14 V for 0.1 nm of its oxide, and −0.22 V for 0.7 nm (Zheng et al., IEEE Transactions on Electron Devices, 2022).", "limits": "There is no silicon channel, gate metal or fixed charge, and the layer was put at the interface by hand. The potentials have no explicit long-range electrostatics. PET-MAD's energies favour large dipoles more than r²SCAN's do, so it probably exaggerates differences between layers. The slab's free faces can set its gap. The melt's height is fixed by an assumed volume for each oxide, which the added thickness mostly repeats.", "note": "This is one small glass. Its step scatters from glass to glass by 0.6 to 1.2 V, depending on the layer, so only the mean of many is a prediction. A state's shares are as the DFT code divides it among the atoms, and another division would give other shares.", "zero_of_the_shifts": "The blank only adds HfO₂ to HfO₂, which should shift nothing, yet its vacuum step lies 0.26 ± 0.05 V from that of the stack with no layer, for an unknown cause. So the zero of these shifts is unsure by about that much, and those from the blank were mostly more negative than the measured ones.", "threshold_shift_of_all_cells_V": {"mean": -0.823, "standard_error": 0.08, "cells": 124, "mean_from_the_stack_with_no_layer": -0.56}, "r2SCAN": {"vacuum_step_hafnia_less_silica_eV": -2.179, "slab_gap_eV": 2.977, "highest_filled_state_shares": {"O": 0.91, "Si": 0.04, "Hf": 0.0, "Y": 0.0, "Tl": 0.05}, "lowest_empty_state_shares": {"O": 0.34, "Si": 0.0, "Hf": 0.17, "Y": 0.1, "Tl": 0.38}, "threshold_shift_V": 0.349, "largest_force_left_eV_per_angstrom": 0.095, "dopants": {"Tl": {"effective_coordination_number": 3.16, "oxygen_bond_angstrom": 2.575, "share_of_its_oxygens_on_Si": 0.53, "share_of_its_oxygens_on_Hf": 0.47}, "Y": {"effective_coordination_number": 4.72, "oxygen_bond_angstrom": 2.227, "share_of_its_oxygens_on_Si": 0.44, "share_of_its_oxygens_on_Hf": 0.56}}, "Si_O_Si_bridges": 44, "oxygens_on_one_Si": 8, "O_O_bonds": 0}, "structure_from_the_learned_potentials": {"cell_angstrom": [10.5, 10.5, 29.0], "elements": "O O Si O O Si O O O O Si Si O Si O O Si Si Si O Si O O O Si Si O O O O Si Si O O O O Si O O O O O Si O Si Si O Si O O O O Si O O O O O O O O Si O Si Si Si O O Si O O O O O Hf O O O O O O Hf Hf Hf Hf O Hf Hf O O O O O O O Hf O Hf O O O O O O Hf O Hf Hf O O Hf O Hf O O O O O Hf Hf Hf O O Hf O O O Hf O O O Hf Hf O O Hf O O O O Hf Hf O O Y Y O Tl Y Y O O O O O Tl Tl Tl O O", "tags": "1001110011011110011100101001010001101000000101000011000101100111111101012112212121111221111122222121122112221122212211111111222211122122121122221111111111111111", "positions_angstrom": [[6.868, 3.867, 10.878], [4.109, 6.675, 7.314], [1.584, 4.051, 7.837], [8.246, 9.481, 12.092], [5.967, 6.311, 11.086], [2.951, 3.597, 10.409], [2.352, 7.379, 5.561], [8.678, 5.124, 7.454], [3.267, 2.063, 10.024], [8.989, 3.547, 9.581], [1.629, 8.667, 6.282], [5.297, 6.9, 12.426], [9.175, 3.851, 12.372], [1.177, 9.064, 9.411], [1.805, 8.314, 10.833], [1.655, 8.47, 7.908], [7.398, 9.168, 8.37], [1.357, 8.035, 12.38], [7.631, 0.139, 11.179], [9.914, 0.218, 13.628], [3.836, 0.393, 6.139], [2.869, 3.189, 7.369], [2.172, 4.518, 14.364], [0.127, 3.354, 7.673], [2.614, 5.192, 12.932], [7.943, 5.652, 6.09], [7.91, 9.407, 5.27], [1.84, 0.058, 9.324], [6.96, 10.434, 7.45], [10.298, 8.196, 12.805], [5.672, 6.67, 7.734], [6.789, 10.482, 5.83], [5.194, 10.15, 5.589], [3.746, 0.285, 12.567], [1.52, 6.399, 12.701], [5.534, 3.272, 6.496], [9.197, 9.308, 13.39], [0.074, 8.82, 5.794], [6.182, 8.06, 8.43], [6.534, 6.389, 6.403], [7.602, 4.289, 5.218], [2.514, 9.981, 5.887], [3.943, 3.288, 6.14], [4.305, 10.117, 10.058], [9.007, 8.393, 5.996], [4.763, 9.989, 11.59], [3.984, 0.674, 7.745], [2.973, 6.073, 6.308], [8.116, 2.613, 7.121], [3.692, 1.853, 5.385], [10.139, 9.026, 9.666], [1.834, 4.243, 9.432], [9.042, 3.619, 7.969], [3.614, 4.779, 5.486], [7.008, 1.477, 5.185], [4.038, 5.926, 12.844], [8.846, 6.849, 5.443], [2.412, 3.939, 11.913], [6.287, 6.813, 13.666], [8.65, 8.45, 7.595], [5.913, 5.393, 8.702], [3.336, 0.637, 9.246], [8.286, 1.604, 11.165], [8.396, 3.248, 11.09], [3.205, 10.182, 13.977], [5.832, 4.934, 10.255], [2.188, 8.945, 13.473], [4.351, 4.359, 10.364], [7.038, 2.917, 5.955], [7.547, 9.845, 9.784], [1.665, 5.462, 7.059], [6.126, 0.338, 11.761], [0.434, 6.034, 23.809], [6.836, 9.401, 19.843], [2.526, 4.348, 19.679], [8.074, 7.775, 21.8], [5.354, 0.78, 21.995], [0.202, 2.886, 15.773], [8.119, 2.523, 23.754], [3.925, 9.559, 20.218], [0.429, 2.534, 23.814], [5.304, 9.69, 18.557], [2.685, 7.759, 19.656], [0.083, 5.965, 17.961], [5.204, 5.922, 18.277], [0.427, 9.537, 23.815], [6.826, 4.275, 23.381], [8.085, 7.789, 19.738], [9.353, 9.479, 20.128], [4.017, 0.7, 18.189], [5.915, 6.393, 16.516], [6.381, 4.047, 18.556], [8.074, 4.272, 21.796], [8.118, 9.52, 23.76], [5.353, 4.28, 21.991], [1.576, 7.785, 23.386], [0.104, 0.782, 21.998], [2.575, 0.87, 19.6], [2.824, 7.791, 21.799], [3.953, 2.575, 20.045], [9.259, 7.692, 18.102], [8.074, 0.772, 21.802], [5.353, 7.783, 21.993], [8.963, 2.539, 20.04], [5.059, 2.548, 18.222], [0.102, 7.784, 21.999], [4.238, 2.53, 22.281], [6.825, 7.775, 23.384], [9.536, 0.722, 18.12], [4.7, 2.607, 16.279], [1.574, 0.785, 23.389], [8.123, 6.019, 23.755], [9.49, 2.529, 22.283], [6.511, 1.239, 18.742], [5.677, 2.528, 23.809], [2.87, 9.536, 23.759], [1.289, 2.571, 19.941], [0.575, 9.38, 16.313], [7.992, 4.459, 19.676], [0.075, 9.268, 18.138], [0.042, 2.61, 18.319], [1.523, 9.641, 19.516], [4.882, 8.435, 12.061], [8.138, 0.631, 19.663], [2.825, 4.283, 21.795], [2.875, 6.035, 23.75], [2.872, 2.538, 23.757], [9.492, 6.029, 22.282], [10.464, 5.853, 16.017], [1.627, 1.506, 17.663], [3.973, 5.991, 20.118], [9.488, 9.532, 22.286], [6.823, 0.775, 23.386], [9.233, 6.035, 20.167], [5.681, 6.028, 23.805], [4.242, 6.032, 22.277], [9.255, 4.31, 18.153], [0.104, 4.28, 21.997], [1.328, 4.227, 17.903], [1.394, 7.607, 18.041], [1.579, 4.282, 23.384], [4.237, 9.532, 22.284], [5.676, 9.528, 23.812], [2.824, 0.789, 21.802], [2.547, 3.071, 16.132], [0.376, 0.722, 15.365], [8.309, 8.806, 14.619], [6.098, 1.153, 14.849], [6.327, 8.303, 15.295], [10.367, 4.48, 14.34], [4.433, 9.539, 14.82], [2.459, 0.909, 14.758], [6.769, 6.304, 19.499], [4.271, 7.833, 18.304], [3.829, 4.373, 18.027], [2.384, 7.45, 15.731], [6.902, 4.846, 15.017], [9.11, 7.102, 10.425], [6.465, 9.447, 17.067], [1.436, 5.996, 19.823]]}, "structure_after_r2SCAN": {"cell_angstrom": [10.5, 10.5, 29.0], "elements": "O O Si O O Si O O O O Si Si O Si O O Si Si Si O Si O O O Si Si O O O O Si Si O O O O Si O O O O O Si O Si Si O Si O O O O Si O O O O O O O O Si O Si Si Si O O Si O O O O O Hf O O O O O O Hf Hf Hf Hf O Hf Hf O O O O O O O Hf O Hf O O O O O O Hf O Hf Hf O O Hf O Hf O O O O O Hf Hf Hf O O Hf O O O Hf O O O Hf Hf O O Hf O O O O Hf Hf O O Y Y O Tl Y Y O O O O O Tl Tl Tl O O", "tags": "1001110011011110011100101001010001101000000101000011000101100111111101012112212121111221111122222121122112221122212211111111222211122122121122221111111111111111", "positions_angstrom": [[6.857, 3.866, 10.893], [4.109, 6.675, 7.314], [1.584, 4.051, 7.837], [8.187, 9.428, 12.078], [5.937, 6.316, 11.033], [2.955, 3.57, 10.385], [2.352, 7.379, 5.561], [8.678, 5.124, 7.454], [3.269, 2.039, 10.016], [8.967, 3.52, 9.578], [1.629, 8.667, 6.282], [5.275, 6.887, 12.371], [9.158, 3.852, 12.357], [1.175, 9.061, 9.397], [1.831, 8.301, 10.794], [1.655, 8.47, 7.908], [7.398, 9.168, 8.37], [1.349, 8.025, 12.323], [7.609, 0.122, 11.181], [9.866, 0.179, 13.55], [3.836, 0.393, 6.139], [2.869, 3.189, 7.369], [2.161, 4.515, 14.306], [0.127, 3.354, 7.673], [2.599, 5.178, 12.871], [7.943, 5.652, 6.09], [7.91, 9.407, 5.27], [1.827, 0.059, 9.323], [6.96, 10.434, 7.45], [10.286, 8.164, 12.722], [5.672, 6.67, 7.734], [6.789, 10.482, 5.83], [5.194, 10.15, 5.589], [3.695, 0.274, 12.491], [1.512, 6.385, 12.638], [5.534, 3.272, 6.496], [9.188, 9.248, 13.334], [0.074, 8.82, 5.794], [6.182, 8.06, 8.43], [6.534, 6.389, 6.403], [7.602, 4.289, 5.218], [2.514, 9.981, 5.887], [3.943, 3.288, 6.14], [4.304, 10.08, 10.019], [9.007, 8.393, 5.996], [4.74, 9.972, 11.555], [3.984, 0.674, 7.745], [2.973, 6.073, 6.308], [8.116, 2.613, 7.121], [3.692, 1.853, 5.385], [10.143, 9.013, 9.682], [1.84, 4.242, 9.429], [9.042, 3.619, 7.969], [3.614, 4.779, 5.486], [7.008, 1.477, 5.185], [4.025, 5.906, 12.805], [8.846, 6.849, 5.443], [2.402, 3.904, 11.887], [6.288, 6.764, 13.586], [8.65, 8.45, 7.595], [5.913, 5.393, 8.702], [3.33, 0.616, 9.233], [8.263, 1.592, 11.197], [8.376, 3.231, 11.082], [3.18, 10.187, 13.911], [5.825, 4.918, 10.238], [2.152, 8.944, 13.43], [4.353, 4.329, 10.358], [7.038, 2.917, 5.955], [7.552, 9.861, 9.774], [1.665, 5.462, 7.059], [6.102, 0.313, 11.76], [0.418, 6.057, 23.614], [6.838, 9.415, 19.624], [2.502, 4.365, 19.493], [8.058, 7.798, 21.605], [5.337, 0.802, 21.8], [0.146, 2.901, 15.713], [8.102, 2.546, 23.559], [3.927, 9.582, 20.029], [0.412, 2.557, 23.619], [5.29, 9.718, 18.358], [2.688, 7.789, 19.468], [0.065, 5.99, 17.798], [5.197, 5.914, 18.121], [0.41, 9.559, 23.62], [6.81, 4.297, 23.186], [8.08, 7.812, 19.543], [9.351, 9.499, 19.937], [4.006, 0.73, 17.999], [5.943, 6.385, 16.393], [6.358, 4.066, 18.417], [8.058, 4.295, 21.601], [8.102, 9.543, 23.565], [5.337, 4.302, 21.796], [1.56, 7.808, 23.191], [0.087, 0.805, 21.803], [2.554, 0.906, 19.401], [2.808, 7.814, 21.604], [3.941, 2.596, 19.867], [9.242, 7.715, 17.91], [8.058, 0.794, 21.607], [5.337, 7.806, 21.798], [8.956, 2.562, 19.839], [5.06, 2.562, 18.053], [0.085, 7.807, 21.804], [4.222, 2.553, 22.086], [6.808, 7.798, 23.19], [9.528, 0.74, 17.91], [4.743, 2.621, 16.106], [1.558, 0.807, 23.194], [8.107, 6.042, 23.56], [9.473, 2.552, 22.088], [6.504, 1.263, 18.576], [5.661, 2.551, 23.614], [2.853, 9.559, 23.564], [1.264, 2.6, 19.753], [0.619, 9.398, 16.158], [7.986, 4.487, 19.489], [0.079, 9.272, 17.961], [0.019, 2.65, 18.098], [1.525, 9.67, 19.337], [4.846, 8.422, 12.048], [8.142, 0.654, 19.456], [2.809, 4.305, 21.6], [2.858, 6.057, 23.555], [2.856, 2.56, 23.562], [9.475, 6.051, 22.088], [10.443, 5.897, 15.862], [1.627, 1.522, 17.508], [3.971, 6.01, 19.933], [9.471, 9.554, 22.091], [6.807, 0.797, 23.191], [9.236, 6.06, 19.974], [5.665, 6.051, 23.61], [4.225, 6.054, 22.082], [9.222, 4.343, 17.956], [0.087, 4.302, 21.802], [1.31, 4.265, 17.734], [1.385, 7.62, 17.886], [1.563, 4.305, 23.189], [4.221, 9.555, 22.089], [5.66, 9.55, 23.617], [2.808, 0.811, 21.607], [2.58, 3.036, 15.979], [0.341, 0.739, 15.248], [8.349, 8.701, 14.577], [6.199, 1.082, 14.803], [6.336, 8.268, 15.177], [10.347, 4.498, 14.239], [4.404, 9.538, 14.751], [2.437, 0.934, 14.667], [6.776, 6.324, 19.31], [4.274, 7.851, 18.122], [3.811, 4.366, 17.835], [2.436, 7.428, 15.599], [6.794, 4.752, 14.847], [9.089, 7.069, 10.358], [6.463, 9.549, 16.865], [1.438, 6.017, 19.669]]}, "run_times": ["melt and quench of 2 cells with the learned potential PET-MAD, 64 runs (160 atoms): 2,143 to 5,660 s each on 4 vCPUs (AMD EPYC, Intel Xeon).", "r²SCAN relaxation, 124 runs (160 atoms): 97 to 1,588 s each on 16 vCPUs (AMD EPYC, Intel Xeon).", "HSE06 single point, 4 runs (160 atoms): 531 to 1,010 s each on 16 vCPUs (AMD EPYC, Intel Xeon)."]}